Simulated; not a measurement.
{"material": "amorphous Sb₅₅In₁₃Se₃₂", "family": "infrared chalcogenide glasses", "design": {"base": "Sb", "second": "Se", "second_percent": 32, "third": "In", "third_percent": 13, "fourth": null, "fourth_percent": 0}, "nominal_atomic_percent": {"In": 13.0, "Sb": 55.0, "Se": 32.0}, "method": "One cell of this glass, which learned potentials quenched from the melt and DFT then relaxed. One cell's values scatter about the glass's. The melts were cooled under a load, which was chosen to bring six trial glasses near their measured densities. So fast a quench leaves more disorder than a real glass has, and the composition may really crystallise or unmix. The cells were relaxed in r²SCAN+rVV10 at one k-point, without spin, first by VASP and then more tightly by our DFT code, which moved this cell's atoms by up to 0.45 Å. The density, the neighbours, the spectrum and HSE06's levels are our DFT code's, of the cells as it left them. The moduli, the formation energy and any dielectric constant are VASP's, of the cells as VASP had left them. A cell counts as relaxed if no force is over 0.15 eV/Å. A learned potential proposes how the ions follow a strain or a field, and directions in which it slides are pinned. That can leave one cell's modulus a fifth too high. The moduli are Voigt's averages, an upper bound. Neighbours are counted within 0.4 Å of the sum of their covalent radii but not across four-membered rings, and their means are over the atoms. The mean bond length averages each kind of bond's median. The formation energy is from the elements' crystals and molecules, whose runs had their own cutoff and k-meshes, with no correction. The electrons' responses are plain r²SCAN's. The spectrum is our DFT code's, of independent electrons on a 2×2×2 mesh, with the empty bands raised by HSE06's shift. Tauc's line is fitted where α is 100,000 to 400,000 per cm. The index is at 1550 nm, from that spectrum alone. The index leaves out the defects' absorption, below the Tauc gap or under 0.25 eV in r²SCAN. A nearly gapless cell's index can be a fifth from the others'. In plain r²SCAN this cell's gap is 0.43 eV at Γ, but 0.07 eV on the spectrum's mesh, so a gap at Γ overstates its band gap.", "check_against_measurements": {"summary": "Against measurements on chalcogenide films and glasses, this method's mean error, and its root-mean-square error in a change, were: density 3% low and 4% (32 cases, and 1 with no value); Young's modulus 14% low and 20% (32 cases); index 7% high and 11% (18 cases); dielectric constant κ 4% high and 24% (8 cases, and 2 with no value); Tauc gap 22% low and 29% (27 cases). Over amorphous materials of all sorts, they were 1% high and 2% for 50 bond lengths, and 1% high and 13% for 53 coordination numbers. Between like materials the Tauc gap did no better than predicting no change. There were too few cases to judge dielectric constant κ. No formation energy or thermal conductivity was compared. The check didn't have our DFT code's relaxation, spectra and levels, so the errors with those are untested.", "properties": {"density": {"bar": "met", "least_change_taken_as_resolved": "10%"}, "Young's modulus": {"bar": "missed, with an error in a change of 20%, against a bar of 13% and 44% for predicting no change", "least_change_taken_as_resolved": "22%"}, "refractive index": {"bar": "missed, with an error in a change of 11%, against a bar of 3.5% and 22% for predicting no change", "least_change_taken_as_resolved": "13%"}, "mean bond length": {"bar": "missed, with an error in a change of 2.7% among films, against a bar of 2% and 22% for predicting no change", "least_change_taken_as_resolved": "4%"}, "mean coordination number": {"bar": "missed, with an error in a change of 13% (15% among films), against a bar of 10% and 69% for predicting no change", "least_change_taken_as_resolved": "17%"}}, "failed": {"Tauc gap, between like materials": "an error in a change of 29%, against a bar of 9% and 24% for predicting no change"}}, "atoms_in_the_cell": {"In": 13, "Sb": 55, "Se": 32}, "density_g_per_cm3": 5.88, "youngs_modulus_gpa": null, "mean_coordination": 3.12, "mean_bond_length_angstrom": 2.796, "formation_energy_ev_per_atom": -0.113, "refractive_index": 5.261, "bulk_modulus_gpa": null, "shear_modulus_gpa": null, "hse06_gap_between_levels_at_gamma_ev": 0.6, "failures": ["It gave no response to a field. As VASP had left it, its gap in r²SCAN is under 0.25 eV, which is too narrow for a finite field."], "structure_from_the_learned_potential": {"cubic_cell_side_angstrom": 14.261, "positions_angstrom": {"In": [[3.278, 7.75, 2.754], [8.867, 2.879, 2.316], [2.016, 5.078, 2.653], [12.933, 4.602, 9.053], [7.306, 10.968, 12.736], [13.996, 11.087, 1.943], [2.707, 1.047, 1.141], [4.188, 4.9, 13.906], [10.369, 9.665, 2.383], [12.807, 3.967, 13.532], [9.014, 7.182, 3.818], [9.701, 2.429, 8.01], [11.486, 1.094, 11.349]], "Sb": [[4.941, 11.274, 6.257], [7.551, 6.653, 10.266], [7.334, 3.665, 10.913], [0.32, 2.033, 4.142], [2.005, 7.615, 11.496], [1.688, 13.799, 11.824], [6.393, 0.703, 10.835], [12.561, 4.924, 2.022], [6.549, 11.79, 2.202], [14.121, 6.858, 7.785], [12.24, 0.657, 1.049], [11.246, 12.27, 4.222], [1.421, 5.45, 13.268], [1.848, 8.809, 5.069], [0.409, 7.247, 1.071], [0.656, 12.259, 6.977], [3.702, 1.665, 11.324], [9.306, 5.086, 13.303], [4.335, 9.131, 12.42], [11.496, 2.471, 3.132], [6.019, 1.159, 7.804], [7.253, 0.466, 13.733], [9.527, 9.291, 7.267], [4.128, 3.314, 8.276], [12.519, 10.618, 6.507], [13.437, 9.093, 4.146], [3.163, 11.408, 11.04], [12.906, 6.229, 5.066], [10.028, 13.078, 1.456], [2.752, 0.878, 5.317], [5.778, 9.071, 9.901], [10.389, 6.619, 1.334], [2.78, 11.456, 4.329], [5.748, 12.112, 9.974], [10.91, 12.966, 8.16], [6.663, 8.776, 4.65], [13.605, 13.94, 9.045], [3.955, 13.346, 7.944], [7.493, 12.84, 6.109], [12.28, 8.15, 13.432], [12.917, 12.709, 11.685], [2.46, 6.297, 8.935], [1.655, 10.254, 8.809], [6.37, 1.816, 4.867], [9.887, 9.294, 11.938], [1.7, 9.751, 0.325], [6.361, 5.672, 2.65], [4.071, 3.422, 5.39], [13.08, 9.103, 9.18], [10.353, 0.426, 5.799], [10.275, 7.687, 9.581], [13.015, 1.411, 6.534], [3.862, 8.643, 7.75], [0.076, 9.753, 12.095], [1.047, 3.681, 10.414]], "Se": [[5.507, 12.816, 14.175], [11.108, 11.262, 10.562], [7.253, 8.009, 7.053], [5.043, 4.963, 11.355], [10.631, 2.196, 13.627], [10.874, 3.507, 10.171], [5.036, 7.232, 0.759], [4.462, 2.092, 13.759], [0.971, 2.987, 1.335], [4.467, 3.875, 2.263], [12.183, 5.995, 11.896], [1.583, 13.245, 0.061], [8.002, 0.384, 2.404], [8.641, 11.087, 4.575], [7.785, 9.821, 1.044], [11.818, 10.915, 0.435], [7.9, 7.276, 12.798], [9.422, 0.269, 9.755], [8.225, 11.624, 8.297], [9.192, 13.077, 13.089], [7.374, 3.964, 0.426], [1.77, 2.123, 8.37], [4.96, 6.678, 4.719], [11.93, 3.783, 6.594], [1.049, 4.449, 5.04], [4.239, 10.402, 2.368], [10.459, 6.852, 6.009], [7.876, 3.957, 4.582], [4.012, 0.074, 3.168], [7.496, 3.929, 8.29], [13.645, 13.369, 3.257], [14.106, 2.05, 12.113]]}}, "structure_relaxed_by_dft": {"cubic_cell_side_angstrom": 14.465, "positions_angstrom": {"In": [[3.267, 7.914, 2.58], [8.924, 2.844, 2.427], [2.075, 5.183, 2.707], [13.394, 4.84, 9.965], [7.468, 11.024, 12.974], [14.41, 11.258, 1.861], [2.492, 1.052, 1.244], [4.402, 4.878, 14.241], [10.766, 10.273, 2.48], [12.886, 3.967, 13.774], [9.339, 7.97, 3.637], [9.662, 2.39, 8.171], [11.741, 1.058, 11.408]], "Sb": [[4.927, 11.322, 6.352], [7.516, 6.837, 10.564], [7.384, 3.747, 11.08], [0.126, 2.164, 4.489], [2.162, 7.57, 11.782], [1.657, 13.869, 12.096], [6.554, 0.644, 11.063], [12.563, 5.006, 2.011], [6.566, 12.058, 2.241], [14.417, 6.747, 8.152], [12.354, 0.69, 0.928], [11.682, 12.571, 4.284], [1.598, 5.38, 13.57], [1.929, 8.828, 4.989], [0.351, 7.218, 0.994], [0.571, 12.335, 6.839], [3.792, 1.495, 11.73], [9.259, 5.251, 13.587], [4.337, 9.358, 12.61], [11.617, 2.485, 3.024], [6.265, 1.086, 7.666], [7.253, 0.445, 13.921], [9.66, 9.348, 7.424], [4.321, 3.15, 8.445], [12.801, 10.646, 6.148], [13.83, 9.228, 3.878], [3.082, 11.54, 11.055], [13.217, 6.21, 5.333], [10.152, 13.334, 1.373], [2.579, 0.996, 5.564], [5.755, 9.215, 10.069], [10.502, 6.798, 1.243], [2.858, 11.508, 4.31], [5.966, 12.297, 10.016], [10.989, 13.262, 8.006], [6.783, 8.98, 4.702], [13.703, 13.935, 8.868], [4.169, 13.552, 8.028], [7.398, 12.84, 6.104], [12.573, 8.376, 13.553], [13.109, 12.816, 11.488], [2.596, 6.312, 9.229], [1.621, 10.387, 8.735], [6.157, 1.846, 4.795], [10.123, 9.505, 12.106], [1.829, 9.577, 0.42], [6.465, 5.755, 2.811], [4.005, 3.523, 5.624], [13.485, 9.182, 9.329], [10.804, 0.892, 6.01], [10.18, 7.729, 9.847], [13.149, 2.269, 6.994], [3.829, 8.612, 7.893], [0.189, 9.685, 11.997], [1.356, 3.572, 10.904]], "Se": [[5.587, 12.945, 14.397], [11.146, 11.334, 10.541], [7.333, 8.212, 7.124], [4.96, 4.612, 11.6], [10.794, 2.176, 13.658], [11.267, 3.372, 10.082], [5.155, 7.282, 0.782], [4.432, 1.957, 14.178], [0.945, 3.127, 1.387], [4.54, 3.975, 2.404], [12.269, 5.982, 12.147], [1.626, 13.316, 0.137], [8.264, 0.268, 2.509], [8.897, 11.168, 4.828], [8.024, 10.237, 1.126], [12.239, 10.978, 0.301], [7.819, 7.421, 13.085], [9.642, 0.198, 9.828], [8.1, 11.863, 8.427], [9.295, 13.322, 13.3], [7.453, 3.941, 0.499], [1.955, 2.002, 8.767], [5.053, 6.935, 4.721], [11.692, 4.304, 6.17], [1.003, 4.597, 5.152], [4.357, 10.594, 2.317], [10.569, 7.351, 5.906], [7.847, 3.902, 4.65], [3.666, 0.101, 3.36], [7.63, 4.051, 8.48], [13.866, 13.579, 3.109], [14.275, 2.044, 12.417]]}}, "structure_as_vasp_had_left_it": {"cubic_cell_side_angstrom": 14.466, "positions_angstrom": {"In": [[3.291, 8.005, 2.569], [8.906, 2.852, 2.425], [2.024, 5.234, 2.65], [13.272, 4.83, 9.717], [7.444, 11.032, 12.992], [14.343, 11.155, 1.863], [2.492, 1.056, 1.216], [4.402, 4.876, 14.224], [10.752, 10.254, 2.528], [12.968, 3.979, 13.759], [9.287, 7.934, 3.589], [9.682, 2.368, 8.177], [11.689, 0.999, 11.468]], "Sb": [[4.966, 11.317, 6.37], [7.536, 6.826, 10.528], [7.379, 3.75, 11.054], [0.128, 2.215, 4.479], [2.187, 7.586, 11.731], [1.641, 13.919, 12.075], [6.532, 0.657, 11.069], [12.532, 5.032, 2.041], [6.579, 12.085, 2.272], [0.035, 6.78, 8.007], [12.375, 0.71, 0.992], [11.735, 12.599, 4.296], [1.603, 5.393, 13.497], [1.934, 8.835, 5.019], [0.338, 7.179, 0.949], [0.559, 12.361, 6.904], [3.762, 1.573, 11.699], [9.268, 5.216, 13.562], [4.355, 9.375, 12.628], [11.592, 2.498, 3.087], [6.275, 1.098, 7.684], [7.272, 0.462, 13.926], [9.687, 9.341, 7.372], [4.329, 3.182, 8.424], [12.778, 10.661, 6.23], [13.786, 9.186, 3.984], [3.132, 11.582, 11.092], [13.096, 6.196, 5.213], [10.175, 13.323, 1.399], [2.585, 1.006, 5.541], [5.787, 9.232, 10.089], [10.483, 6.796, 1.204], [2.867, 11.541, 4.366], [5.978, 12.297, 10.035], [11.02, 13.234, 8.045], [6.774, 9.01, 4.698], [13.723, 13.913, 8.994], [4.18, 13.552, 8.034], [7.451, 12.842, 6.141], [12.548, 8.314, 13.491], [13.088, 12.764, 11.61], [2.628, 6.296, 9.185], [1.669, 10.414, 8.784], [6.178, 1.852, 4.794], [10.114, 9.498, 12.099], [1.818, 9.572, 0.425], [6.45, 5.781, 2.796], [4.006, 3.539, 5.591], [13.545, 9.14, 9.304], [10.82, 0.848, 6.008], [10.213, 7.736, 9.824], [13.19, 2.157, 7.037], [3.86, 8.663, 7.884], [0.176, 9.691, 12.01], [1.286, 3.61, 10.791]], "Se": [[5.593, 12.976, 14.432], [11.202, 11.285, 10.539], [7.35, 8.192, 7.096], [4.954, 4.634, 11.563], [10.836, 2.195, 13.748], [11.168, 3.353, 10.178], [5.172, 7.291, 0.767], [4.442, 1.973, 14.157], [0.898, 3.107, 1.376], [4.483, 4.007, 2.412], [12.289, 5.957, 12.074], [1.565, 13.345, 0.109], [8.279, 0.254, 2.536], [8.927, 11.164, 4.835], [8.005, 10.238, 1.149], [12.178, 10.951, 0.304], [7.841, 7.398, 13.057], [9.613, 0.146, 9.836], [8.149, 11.786, 8.431], [9.306, 13.318, 13.313], [7.422, 3.963, 0.501], [1.97, 2.001, 8.73], [5.04, 6.974, 4.715], [11.824, 4.366, 6.601], [0.998, 4.633, 5.11], [4.313, 10.685, 2.312], [10.507, 7.23, 5.867], [7.836, 3.936, 4.656], [3.677, 0.104, 3.342], [7.615, 4.042, 8.448], [13.951, 13.494, 3.128], [14.268, 2.034, 12.32]]}}, "notes_on_the_results": {"why_null": "Values of youngs_modulus_gpa, bulk_modulus_gpa and shear_modulus_gpa that aren't known to be sound are left out."}, "run_times": ["melt and quench on a learned NEP in LAMMPS, and an anneal on PET-MAD-S 1.6, 6 runs (100 atoms): 1,176 to 1,352 s each on 4 vCPUs (AMD EPYC).", "r²SCAN+rVV10 relaxation in our DFT code, 5 runs (100 atoms): 92 to 144 s each on 8 vCPUs (AMD EPYC).", "r²SCAN optical spectrum and HSE06 levels in our DFT code, 5 runs (100 atoms): 113 to 178 s each on 16 vCPUs (AMD EPYC)."]}